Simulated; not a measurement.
{"formula": "BaPdAuGaSn", "space_group": "P4/nmm", "property": "Bader charges", "method": {"name": "r²SCAN, with Bader's analysis of the density", "program": "our DFT code", "known_error": "In our tests on over 100 crystals, our DFT code's and VASP's mean charges of an element differed by 0.01 e in the median, and by about 0.3 e at most, in perchlorates, where our DFT code's match a calculation with all the electrons."}, "notes": ["A Bader charge is not an oxidation state: in a salt it's usually smaller, and in an alloy it also counts how the atoms share the space.", "Our own script averages the atoms' charges, and gives any maximum of the density on a bond between two like atoms of a non-metal or metalloid to those atoms.", "Electrons between the atoms, as in an electride, count as an atom's unless the density has a maximum there.", "The values leave out spin–orbit coupling."], "values": {"mean_charges_e": {"Ba": 1.31, "Pd": -0.72, "Au": -1.13, "Ga": 0.32, "Sn": 0.22}, "mean_basin_volumes_Å3": {"Ba": 26.2, "Pd": 23.1, "Au": 28.5, "Ga": 17.7, "Sn": 24.0}}, "structure": {"origin_choice": 2, "cell": {"a": 4.69, "c": 10.863}, "sites": [["Ba", "2c", 0.25, 0.25, 0.2576], ["Pd", "2a", 0.75, 0.25, 0], ["Au", "2c", 0.25, 0.25, 0.6152], ["Ga", "2b", 0.75, 0.25, 0.5], ["Sn", "2c", 0.25, 0.25, 0.8821]], "relaxed_in": "r²SCAN", "starting_structure": "a calculated one from the Open Quantum Materials Database"}, "ground_state": {"method": "r²SCAN", "program": "our DFT code", "energy_above_hull_meV_per_atom": 57, "magnetic_order": "none"}, "run_times": {"this_property": ["Our DFT code, r²SCAN single point with Bader charges (10 atoms, 384 k-points): 51 s on 4 vCPUs (Intel Xeon)."]}}